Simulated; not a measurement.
{"formula": "Ca4MgSi2N6", "space_group": "Fddd", "property": "point defect", "of": {"defect": "C on N's site", "site": ["N", "16f", 0.125, 0.4852, 0.125]}, "method": {"name": "DD-RSH-CAM supercell at one k-point, with the atoms held where r²SCAN left them after a search in PBEsol, and corrected for its size", "program": "VASP 6.6.1, with our DFT code for the band gap and the permittivities, and pydefect 0.10.1 for the correction", "known_error": "Four deep acceptors' levels were 0.4 to 1.2 eV deeper than measured."}, "notes": ["Charges from +1 to −1 were calculated, in a supercell of 78 atoms whose images lie 9.6 Å apart. There, at one mean-value k-point, away from Γ, VASP relaxed nine defect structures with PBEsol, and then, with r²SCAN, the best at each charge that the defect held. A relaxation stops, often at its first step in the second functional, once it is predicted to gain under 4 meV more in the first or 8 meV in the second, and that gain is counted. One that runs out of steps may have up to 50 meV left. The size correction (after Kumagai and Oba) uses a static permittivity of 13 to 35 by axis. Of two sites it is on the one that is lowest at a charge of −1, by 0.92 eV in PBEsol. Its other charges were started only there, and on another site its levels may differ.", "Only the nearest neighbours are listed, so longer bonds may be left out.", "The remaining notes are on the crystal's structure and ground state.", "The gap in r²SCAN is typically 20 to 30% too narrow, by our tests."], "caution": "Some of these results are doubtful; see the notes after them.", "structure": {"origin_choice": 2, "cell": {"a": 7.559, "b": 9.624, "c": 19.273}, "sites": [["Ca", "16g", 0.125, 0.125, 0.2876], ["Ca", "16g", 0.125, 0.125, 0.4729], ["Mg", "8a", 0.125, 0.125, 0.125], ["Si", "16e", 0.4682, 0.125, 0.125], ["N", "16f", 0.125, 0.4852, 0.125], ["N", "32h", 0.0884, 0.371, 0.4481]], "relaxed_in": "r²SCAN", "starting_structure": "a guess, made by putting other elements into another crystal's structure, and relaxing or resizing it with learned potentials"}, "values": {"host_band_gap_eV": 4.24, "stable_charges": [1, 0, -1], "transition_levels": [{"charges": "+1/0", "above_valence_band_eV": 0.29, "below_conduction_band_eV": 3.95}, {"charges": "0/-1", "above_valence_band_eV": 1.73, "below_conduction_band_eV": 2.51}]}, "ground_state": {"method": "r²SCAN", "program": "our DFT code", "energy_above_hull_meV_per_atom": 0, "magnetic_order": "none"}, "notes_on_the_results": {"notes": ["VASP then ran DD-RSH-CAM on three of the defect's structures and on the perfect cell, with the atoms held. Those are the states that were stable in r²SCAN or might become so, and the hybrid hasn't tested any other charge. The valence-band top is the perfect cell's highest level, moved by r²SCAN's step from its k-point to the true top, and the gap of 4.2 eV is DD-RSH-CAM's by our DFT code. DD-RSH-CAM's share of exact exchange falls from 100% at short range to 21% at long range, which is the inverse of the crystal's electronic permittivity, and is half way between at 0.4 Å.", "As the Fermi level rises through the gap, the defect's charge goes from +1 to 0, then −1. (+1/0) lies 0.29 eV above the valence-band top and 3.95 eV below the conduction-band bottom. (0/−1) lies 1.73 eV above the valence-band top and 2.51 eV below the conduction-band bottom.", "Counting from the valence-band top, the study from r²SCAN's energies, in HSE06's gap of 3.6 eV, has (+1/0) at 0.35 eV; (0/−1) at 1.30 eV. That puts (+1/0) 3.29 eV and (0/−1) 2.35 eV below HSE06's conduction-band bottom. Not all of that study's levels are settled.", "At a charge of −1, it has 2 Si at 1.88 Å and 4 Ca at 2.68 to 2.74 Å, where N had 2 Si at 1.79 Å and 4 Ca at 2.74 to 2.87 Å. At a charge of 0, with one unpaired electron and 59% of the atoms' spin on one C, it has 2 Si at 1.92 Å and 2 Ca at 2.74 Å, where N had 2 Si at 1.79 Å and 2 Ca at 2.74 Å. At a charge of +1, it has 2 Si at 1.91 Å and 2 Ca at 2.75 Å, where N had 2 Si at 1.79 Å and 2 Ca at 2.74 Å.", "At a charge of +1, DD-RSH-CAM leaves a force of 1.1 eV/Å, net of any in the perfect cell, on an atom, so that state might gain up to some tenths of an eV by relaxing."]}, "run_times": {"this_property": ["Our DFT code, r²SCAN DFPT permittivity and Born charges with their ground state (26 atoms, 32 k-points, further k-points of its own for the field's response): 17 s on 16 vCPUs (AMD EPYC).", "Our DFT code, RPA@r²SCAN dielectric matrix at one q-point with its ground state (26 atoms, 2 k-points, 1,462 empty bands, 150 eV screening cutoff): 52 s on 16 vCPUs (Intel Xeon).", "Our DFT code, DD-RSH-CAM single point (26 atoms, 3×3×3 k-mesh): 61 s on 16 vCPUs (AMD EPYC).", "Our DFT code, DD-RSH-CAM's screened stand-in single point with band energies (26 atoms, 3×3×3 k-mesh, bands at 4 k-points): 2.2 min on 16 vCPUs (AMD EPYC).", "Our DFT code, r²SCAN single point (26 atoms, 32 k-points): 11 s on 4 vCPUs (AMD EPYC).", "Our DFT code, HSE06 single point with band energies (26 atoms, 3×3×3 k-mesh, bands at 4 k-points): 97 s on 16 vCPUs (AMD EPYC).", "Our DFT code, r²SCAN single point with band energies (26 atoms, 63 k-points, bands at 4 k-points): 18 s on 4 vCPUs (AMD EPYC).", "Our DFT code, r²SCAN DFPT Γ-point phonons, permittivity and Born charges with their ground state (26 atoms, 32 k-points, further k-points of its own for the field's response): 43 s on 16 vCPUs (AMD EPYC).", "pydefect, finite-size charge corrections, 11 runs: 2 to 3 s each on 4 vCPUs (AMD EPYC), summing to 31 s.", "Its runs, timed or not, include those on the perfect crystal, and the semilocal search for the defect's structures."]}}